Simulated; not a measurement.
{"formula": "Na3SmBr6", "space_group": "R-3", "property": "dielectric response", "method": {"name": "r²SCAN perturbation theory for the field, and r²SCAN+rVV10 finite displacements for the vibrations, at 0 K", "program": "our DFT code", "known_error": "In our tests against measurements, in r²SCAN, electronic permittivities of main-group and closed-shell compounds were typically 4% too high (65 crystals), and static ones under 20 were 4% off (85, mostly measured at room temperature), but no tested crystal had 4f in the core without being an oxide."}, "notes": ["The indices and the reflectance, at normal incidence, hold well below the gap and above the vibrations, and the polarisability is by Clausius and Mossotti's relation. A single permittivity is a mean over directions, and the single index and the reflectance follow from the mean electronic permittivity. The principal indices are listed lowest first, and the birefringence is their spread.", "Tensors have x along a and y in the plane of a and b, and a Born tensor is that of the atom at its site's listed position, with a row for each direction of the field. An element's sites are numbered in the structure's order.", "The listed frequencies are harmonic, at Γ and transverse, with each degenerate set given once. Stability away from Γ wasn't calculated.", "The remaining notes are on the crystal's structure and ground state.", "Sm is calculated as trivalent, with its 4f electrons held in the core, so their moment and levels are left out. Its PAW file is pslibrary's, regenerated with an added f projector that was set by agreement with VASP.", "Sm's empty 4f level may really lie below the conduction band, and narrow the gap.", "The gap in r²SCAN+rVV10 is usually too narrow, unless a real 4f level lies inside it."], "caution": "The crystal's structure or ground state is in some doubt; see the notes after the results.", "structure": {"cell": {"a": 7.297, "c": 20.157}, "sites": [["Na", "3a", 0, 0, 0], ["Na", "6c", 0, 0, 0.3116], ["Sm", "3b", 0, 0, 0.5], ["Br", "18f", 0.0137, 0.3646, 0.252]], "relaxed_in": "r²SCAN+rVV10", "starting_structure": "a calculated one from the Open Quantum Materials Database"}, "values": {"static_permittivity": 6.43, "electronic_permittivity": 2.94, "ionic_permittivity": 3.48, "refractive_index": 1.71, "principal_refractive_indices": [1.7, 1.7, 1.745], "birefringence": 0.046, "reflectance_below_the_gap": 0.069, "electronic_polarisability_Å3_per_formula_unit": 29.1, "static_permittivity_tensor": [[5.69, 0, 0], [0, 5.69, 0], [0, 0, 7.9]], "electronic_permittivity_tensor": [[2.89, 0, 0], [0, 2.89, 0], [0, 0, 3.05]], "born_charges_e": [{"site": "Na1", "mean": 1.23, "tensor": [[1.24, -0.17, 0], [0.17, 1.24, 0], [0, 0, 1.21]]}, {"site": "Na2", "mean": 1.12, "tensor": [[1.1, 0.1, 0], [-0.1, 1.1, 0], [0, 0, 1.17]]}, {"site": "Sm", "mean": 3.63, "tensor": [[3.39, 0.01, 0], [-0.01, 3.39, 0], [0, 0, 4.12]]}, {"site": "Br", "mean": -1.18, "tensor": [[-0.97, -0.29, 0.34], [-0.28, -1.3, 0.5], [0.33, 0.51, -1.28]]}], "infrared_active_frequencies_cm-1": [54, 55, 64, 77, 137, 147, 155, 161, 169, 181], "permittivity_that_each_adds": [0.24, 0.01, 0.15, 0.81, 0.08, 0.34, 0.71, 0.8, 0.33, 0.01], "other_optical_frequencies_cm-1": [52, 65, 80, 84, 134, 135, 165, 170], "highest_polar_longitudinal_frequency_cm-1": 214}, "ground_state": {"method": "r²SCAN+rVV10", "program": "our DFT code", "energy_above_hull_meV_per_atom": 38, "magnetic_order_without_4f_moments": "none"}, "notes_on_the_results": {"notes": ["Of the 3.48 that the ions add to the mean permittivity, 0.81 comes from the vibration at 77 cm⁻¹ (kinetic energy 66% Br and 28% Sm), 0.80 from that at 161 cm⁻¹ (47% Na, 35% Br and 18% Sm) and 0.71 from that at 155 cm⁻¹ (52% Na and 45% Br). The lowest vibration that adds 0.1 or more is at 54 cm⁻¹ (93% Br), and adds 0.24. The polar vibrations' mean frequency, weighted by what each adds and taken over inverse squares, is 100 cm⁻¹.", "The lowest optical vibration's kinetic energy is 99% Br, and the highest one's 44% Sm, 40% Na and 16% Br.", "The structure's symmetry forbids piezoelectricity.", "The remaining notes are on the crystal's structure and ground state.", "Another structure of this formula, one built by analogy with a form of Na₃GdBr₆, in space group R3, lies 13 meV per atom below the crystal."]}, "run_times": {"this_property": ["Our DFT code, r²SCAN+rVV10 finite-difference Γ-point phonons with their ground state (10 atoms, 50 k-points): 14 min on 16 vCPUs (AMD EPYC).", "Our DFT code, r²SCAN DFPT permittivity and Born charges with their ground state (10 atoms, 50 k-points, 72-point k-mesh for the field's response in a reduced basis, 256-point k-mesh for the sum of the electric susceptibility): 1.9 min on 16 vCPUs (AMD EPYC).", "Together these used 4.1 vCPU-hours."]}}